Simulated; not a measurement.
{"material": "amorphous Al₀.₆Ga₀.₄O₀.₉₁N₀.₃₉ on GaN", "family": "amorphous insulators on GaN and silicon carbide", "design": {"channel": "GaN", "host": "Al", "guest": "Ga", "share": 0.4, "nitrogen": 0.3}, "what": "one periodic stack of amorphous Al₀.₆Ga₀.₄O₀.₉₁N₀.₃₉ and GaN(0001), with two interfaces", "formula": "Al36Ga144H18N146O60", "method": "Quenched from the melt with the learned potential PET-MAD, and partly relaxed in r²SCAN with the channel's inner planes held. The barriers use this stack's line-up, HSE06 edges for the channel, and dielectric-dependent PBE0 edges for the vibrating glass. The channel is two mirrored halves, whose backs are capped with hydrogen and face each other across a gap.", "check_against_measurements": {"summary": "Barriers for holes were compared with 18 photoemission values from three groups, mostly of simple oxides on GaN. A change of insulator within one group's values was 0.63 eV off, against 1.03 eV for predicting no change, but among the metal oxides alone it was hardly better than predicting no change. Barriers for electrons failed the same check (1.6 eV off, no better than no change), and oxynitrides, the interface's own dipole and the other properties are unchecked.", "properties": {"barrier for holes": {"bar": "missed, with an error in a change of 0.63 eV, where 0.5 was allowed and predicting no change gives 1.03", "least_change_taken_as_resolved": "0.65 eV"}}, "failed": {"barrier for electrons": "an error in a change of 1.63 eV, against a bar of 0.50 and 1.60 for predicting no change"}}, "known_limit": "Against 12 measured cases on GaN and SiC, ten of this method's conduction edges were within about 0.8 eV, as often high as low. MgO's was about 3 eV too low, and that of an oxide of Al and Ti 1.5 eV too high. So a change in the barrier for electrons between insulators was no better than predicting none.", "caveats": ["By our own rule, a cell is partly crystallised if its cations' strongest Bragg peak is over half a perfect crystal's. Glassy ones have 0.15 to 0.4 of it, and some lie between.", "The hybrid's gaps of these glasses can miss those of real films by about 2 eV either way. Silica's is 9.9 eV against a measured 8.9 (Afanas'ev and Stesmans, 2000), and MgO's barriers on GaN are 2.3 eV for holes and 0.1 for electrons, against a measured 1.2 and 2.8 (Supardan and colleagues, 2019)."], "against_photoemission": "This very pair wasn't compared. In the check's Al₂O₃ on GaN, the insulator's conduction edge over the channel's valence edge is 0.13 eV above the median of 3 series of measurements (whose values span 0.8 eV), and the barrier for holes is within 0.1 eV of the median of 2 series of measurements (whose values span 0.8 eV). In the check's Al₀.₆₄Ti₀.₃₆O₁.₆₈ on GaN, the insulator's conduction edge over the channel's valence edge is 1.55 eV above one group's measured value, and the barrier for holes is 0.66 eV above one group's measured value. Nitrogen moves the valence edge, and this design may miss by another amount.", "quench_ps": 13.8, "partly_crystallised": false, "strongest_bragg_peak_of_the_cations": 0.224, "barriers_ev": {"electrons": 1.247, "holes": -0.045}, "r2scan_gap_at_one_k_point_ev": 1.14, "largest_force_left_ev_angstrom": 0.118, "structure_from_learned_potential": {"lattice_angstrom": [[9.567, 5.524, 0.0], [-9.567, 5.524, 0.0], [0.0, 0.0, 48.265]], "sites_fractional": [["Ga", 0.0035, 0.505, 0.58], ["Ga", 0.1653, 0.8297, 0.587], ["Ga", 0.0033, 0.0023, 0.584], ["Ga", 0.1682, 0.3327, 0.5795], ["Ga", 0.333, 0.6657, 0.5825], ["Ga", 0.3361, 0.1639, 0.5809], ["Ga", 0.4982, 0.4992, 0.5791], ["Ga", 0.6677, 0.8342, 0.5791], ["Ga", 0.5053, 0.9982, 0.5805], ["Ga", 0.6722, 0.3375, 0.5804], ["Ga", 0.8327, 0.6686, 0.5796], ["Ga", 0.8361, 0.166, 0.5808], ["N", 0.1689, 0.6723, 0.5683], ["N", 0.3329, 0.994, 0.5699], ["N", 0.1707, 0.1657, 0.5681], ["N", 0.3325, 0.4989, 0.5667], ["N", 0.5003, 0.8314, 0.5675], ["N", 0.5023, 0.3319, 0.5678], ["N", 0.6661, 0.6672, 0.5669], ["N", 0.8366, 1.0, 0.5677], ["N", 0.6701, 0.1689, 0.5685], ["N", 0.8352, 0.5026, 0.567], ["N", 0.0042, 0.8357, 0.5703], ["N", 0.0002, 0.3345, 0.5683], ["Ga", 0.1677, 0.6688, 0.5281], ["Ga", 0.3321, 0.9978, 0.5284], ["Ga", 0.167, 0.1661, 0.5276], ["Ga", 0.333, 0.5004, 0.527], ["Ga", 0.4993, 0.8323, 0.5272], ["Ga", 0.5, 0.3328, 0.5273], ["Ga", 0.6666, 0.6668, 0.5267], ["Ga", 0.8345, 1.0, 0.5274], ["Ga", 0.6672, 0.1669, 0.5275], ["Ga", 0.8337, 0.5003, 0.5269], ["Ga", 0.0023, 0.8347, 0.5287], ["Ga", 0.0, 0.3337, 0.5274], ["N", 0.0, 0.5, 0.5143], ["N", 0.1667, 0.8333, 0.5143], ["N", 0.0, 0.0, 0.5143], ["N", 0.1667, 0.3333, 0.5143], ["N", 0.3333, 0.6667, 0.5143], ["N", 0.3333, 0.1667, 0.5143], ["N", 0.5, 0.5, 0.5143], ["N", 0.6667, 0.8333, 0.5143], ["N", 0.5, 0.0, 0.5143], ["N", 0.6667, 0.3333, 0.5143], ["N", 0.8333, 0.6667, 0.5143], ["N", 0.8333, 0.1667, 0.5143], ["Ga", 0.0, 0.5, 0.4737], ["Ga", 0.1667, 0.8333, 0.4737], ["Ga", 0.0, 0.0, 0.4737], ["Ga", 0.1667, 0.3333, 0.4737], ["Ga", 0.3333, 0.6667, 0.4737], ["Ga", 0.3333, 0.1667, 0.4737], ["Ga", 0.5, 0.5, 0.4737], ["Ga", 0.6667, 0.8333, 0.4737], ["Ga", 0.5, 0.0, 0.4737], ["Ga", 0.6667, 0.3333, 0.4737], ["Ga", 0.8333, 0.6667, 0.4737], ["Ga", 0.8333, 0.1667, 0.4737], ["N", 0.1667, 0.6667, 0.4604], ["N", 0.3333, 1.0, 0.4604], ["N", 0.1667, 0.1667, 0.4604], ["N", 0.3333, 0.5, 0.4604], ["N", 0.5, 0.8333, 0.4604], ["N", 0.5, 0.3333, 0.4604], ["N", 0.6667, 0.6667, 0.4604], ["N", 0.8333, 1.0, 0.4604], ["N", 0.6667, 0.1667, 0.4604], ["N", 0.8333, 0.5, 0.4604], ["N", 0.0, 0.8333, 0.4604], ["N", 1.0, 0.3333, 0.4604], ["Ga", 0.1667, 0.6667, 0.4199], ["Ga", 0.3333, 1.0, 0.4199], ["Ga", 0.1667, 0.1667, 0.4199], ["Ga", 0.3333, 0.5, 0.4199], ["Ga", 0.5, 0.8333, 0.4199], ["Ga", 0.5, 0.3333, 0.4199], ["Ga", 0.6667, 0.6667, 0.4199], ["Ga", 0.8333, 1.0, 0.4199], ["Ga", 0.6667, 0.1667, 0.4199], ["Ga", 0.8333, 0.5, 0.4199], ["Ga", 0.0, 0.8333, 0.4199], ["Ga", 1.0, 0.3333, 0.4199], ["N", 0.0, 0.5, 0.4066], ["N", 0.1667, 0.8333, 0.4066], ["N", 0.0, 0.0, 0.4066], ["N", 0.1667, 0.3333, 0.4066], ["N", 0.3333, 0.6667, 0.4066], ["N", 0.3333, 0.1667, 0.4066], ["N", 0.5, 0.5, 0.4066], ["N", 0.6667, 0.8333, 0.4066], ["N", 0.5, 0.0, 0.4066], ["N", 0.6667, 0.3333, 0.4066], ["N", 0.8333, 0.6667, 0.4066], ["N", 0.8333, 0.1667, 0.4066], ["Ga", 0.0, 0.5, 0.3661], ["Ga", 0.1667, 0.8333, 0.3661], ["Ga", 0.0, 0.0, 0.3661], ["Ga", 0.1667, 0.3333, 0.3661], ["Ga", 0.3333, 0.6667, 0.3661], ["Ga", 0.3333, 0.1667, 0.3661], ["Ga", 0.5, 0.5, 0.3661], ["Ga", 0.6667, 0.8333, 0.3661], ["Ga", 0.5, 0.0, 0.3661], ["Ga", 0.6667, 0.3333, 0.3661], ["Ga", 0.8333, 0.6667, 0.3661], ["Ga", 0.8333, 0.1667, 0.3661], ["N", 0.1667, 0.6667, 0.3528], ["N", 0.3333, 1.0, 0.3528], ["N", 0.1667, 0.1667, 0.3528], ["N", 0.3333, 0.5, 0.3528], ["N", 0.5, 0.8333, 0.3528], ["N", 0.5, 0.3333, 0.3528], ["N", 0.6667, 0.6667, 0.3528], ["N", 0.8333, 1.0, 0.3528], ["N", 0.6667, 0.1667, 0.3528], ["N", 0.8333, 0.5, 0.3528], ["N", 0.0, 0.8333, 0.3528], ["N", 1.0, 0.3333, 0.3528], ["H", 0.3333, 1.0, 0.3317], ["H", 0.1667, 0.1667, 0.3317], ["H", 0.3333, 0.5, 0.3317], ["H", 0.5, 0.8333, 0.3317], ["H", 0.6667, 0.6667, 0.3317], ["H", 0.6667, 0.1667, 0.3317], ["H", 0.8333, 0.5, 0.3317], ["H", 0.0, 0.8333, 0.3317], ["H", 1.0, 0.3333, 0.3317], ["Ga", 0.9931, 0.5013, 0.0019], ["Ga", 0.1688, 0.8382, 0.0031], ["Ga", 0.0008, 0.9982, 0.9965], ["Ga", 0.1609, 0.3337, 0.0014], ["Ga", 0.3346, 0.6701, 0.0002], ["Ga", 0.3356, 0.1705, 0.9991], ["Ga", 0.4936, 0.4998, 0.9991], ["Ga", 0.6685, 0.8332, 0.9977], ["Ga", 0.4982, 0.9981, 0.9979], ["Ga", 0.665, 0.3317, 0.0004], ["Ga", 0.8314, 0.6679, 0.003], ["Ga", 0.8286, 0.1613, 1.0], ["N", 0.1656, 0.6669, 0.0128], ["N", 0.338, 0.005, 0.0135], ["N", 0.1665, 0.1675, 0.0117], ["N", 0.3288, 0.5006, 0.0134], ["N", 0.5019, 0.8355, 0.0124], ["N", 0.4998, 0.3362, 0.0128], ["N", 0.6601, 0.6658, 0.0134], ["N", 0.8341, 0.9981, 0.0126], ["N", 0.6629, 0.1635, 0.0128], ["N", 0.8273, 0.4974, 0.0148], ["N", 0.0014, 0.8364, 0.0147], ["N", 0.9936, 0.3321, 0.0137], ["Ga", 0.1669, 0.6665, 0.054], ["Ga", 0.3354, 0.0017, 0.0539], ["Ga", 0.1662, 0.1656, 0.053], ["Ga", 0.3334, 0.5002, 0.0539], ["Ga", 0.5014, 0.8344, 0.0532], ["Ga", 0.5001, 0.334, 0.0535], ["Ga", 0.6651, 0.6669, 0.0537], ["Ga", 0.8337, 0.9991, 0.0531], ["Ga", 0.6661, 0.1659, 0.0535], ["Ga", 0.8321, 0.4993, 0.0547], ["Ga", 0.0001, 0.8347, 0.0544], ["Ga", 0.9988, 0.3325, 0.054], ["N", 0.0, 0.5, 0.0671], ["N", 0.1667, 0.8333, 0.0671], ["N", 0.0, 0.0, 0.0671], ["N", 0.1667, 0.3333, 0.0671], ["N", 0.3333, 0.6667, 0.0671], ["N", 0.3333, 0.1667, 0.0671], ["N", 0.5, 0.5, 0.0671], ["N", 0.6667, 0.8333, 0.0671], ["N", 0.5, 0.0, 0.0671], ["N", 0.6667, 0.3333, 0.0671], ["N", 0.8333, 0.6667, 0.0671], ["N", 0.8333, 0.1667, 0.0671], ["Ga", 0.0, 0.5, 0.1076], ["Ga", 0.1667, 0.8333, 0.1076], ["Ga", 0.0, 0.0, 0.1076], ["Ga", 0.1667, 0.3333, 0.1076], ["Ga", 0.3333, 0.6667, 0.1076], ["Ga", 0.3333, 0.1667, 0.1076], ["Ga", 0.5, 0.5, 0.1076], ["Ga", 0.6667, 0.8333, 0.1076], ["Ga", 0.5, 0.0, 0.1076], ["Ga", 0.6667, 0.3333, 0.1076], ["Ga", 0.8333, 0.6667, 0.1076], ["Ga", 0.8333, 0.1667, 0.1076], ["N", 0.1667, 0.6667, 0.1209], ["N", 0.3333, 1.0, 0.1209], ["N", 0.1667, 0.1667, 0.1209], ["N", 0.3333, 0.5, 0.1209], ["N", 0.5, 0.8333, 0.1209], ["N", 0.5, 0.3333, 0.1209], ["N", 0.6667, 0.6667, 0.1209], ["N", 0.8333, 1.0, 0.1209], ["N", 0.6667, 0.1667, 0.1209], ["N", 0.8333, 0.5, 0.1209], ["N", 0.0, 0.8333, 0.1209], ["N", 1.0, 0.3333, 0.1209], ["Ga", 0.1667, 0.6667, 0.1614], ["Ga", 0.3333, 1.0, 0.1614], ["Ga", 0.1667, 0.1667, 0.1614], ["Ga", 0.3333, 0.5, 0.1614], ["Ga", 0.5, 0.8333, 0.1614], ["Ga", 0.5, 0.3333, 0.1614], ["Ga", 0.6667, 0.6667, 0.1614], ["Ga", 0.8333, 1.0, 0.1614], ["Ga", 0.6667, 0.1667, 0.1614], ["Ga", 0.8333, 0.5, 0.1614], ["Ga", 0.0, 0.8333, 0.1614], ["Ga", 1.0, 0.3333, 0.1614], ["N", 0.0, 0.5, 0.1747], ["N", 0.1667, 0.8333, 0.1747], ["N", 0.0, 0.0, 0.1747], ["N", 0.1667, 0.3333, 0.1747], ["N", 0.3333, 0.6667, 0.1747], ["N", 0.3333, 0.1667, 0.1747], ["N", 0.5, 0.5, 0.1747], ["N", 0.6667, 0.8333, 0.1747], ["N", 0.5, 0.0, 0.1747], ["N", 0.6667, 0.3333, 0.1747], ["N", 0.8333, 0.6667, 0.1747], ["N", 0.8333, 0.1667, 0.1747], ["Ga", 0.0, 0.5, 0.2152], ["Ga", 0.1667, 0.8333, 0.2152], ["Ga", 0.0, 0.0, 0.2152], ["Ga", 0.1667, 0.3333, 0.2152], ["Ga", 0.3333, 0.6667, 0.2152], ["Ga", 0.3333, 0.1667, 0.2152], ["Ga", 0.5, 0.5, 0.2152], ["Ga", 0.6667, 0.8333, 0.2152], ["Ga", 0.5, 0.0, 0.2152], ["Ga", 0.6667, 0.3333, 0.2152], ["Ga", 0.8333, 0.6667, 0.2152], ["Ga", 0.8333, 0.1667, 0.2152], ["N", 0.1667, 0.6667, 0.2285], ["N", 0.3333, 1.0, 0.2285], ["N", 0.1667, 0.1667, 0.2285], ["N", 0.3333, 0.5, 0.2285], ["N", 0.5, 0.8333, 0.2285], ["N", 0.5, 0.3333, 0.2285], ["N", 0.6667, 0.6667, 0.2285], ["N", 0.8333, 1.0, 0.2285], ["N", 0.6667, 0.1667, 0.2285], ["N", 0.8333, 0.5, 0.2285], ["N", 0.0, 0.8333, 0.2285], ["N", 1.0, 0.3333, 0.2285], ["H", 0.3333, 1.0, 0.2496], ["H", 0.1667, 0.1667, 0.2496], ["H", 0.3333, 0.5, 0.2496], ["H", 0.5, 0.8333, 0.2496], ["H", 0.6667, 0.6667, 0.2496], ["H", 0.6667, 0.1667, 0.2496], ["H", 0.8333, 0.5, 0.2496], ["H", 0.0, 0.8333, 0.2496], ["H", 1.0, 0.3333, 0.2496], ["O", 0.1947, 0.4069, 0.7169], ["Al", 0.1338, 0.8171, 0.8972], ["Al", 0.6081, 0.1775, 0.8749], ["O", 0.2552, 0.9897, 0.913], ["Al", 0.0061, 0.82, 0.9514], ["Al", 0.2711, 0.4894, 0.8243], ["Al", 0.6494, 0.6558, 0.7373], ["N", 0.1308, 0.5418, 0.6695], ["N", 0.2399, 0.908, 0.8011], ["O", 0.164, 0.3268, 0.6187], ["N", 0.8263, 0.1588, 0.9595], ["O", 0.6758, 0.1749, 0.9097], ["Ga", 0.3834, 0.9695, 0.7021], ["O", 0.0488, 0.6168, 0.7246], ["O", 0.2887, 0.619, 0.7439], ["O", 0.6869, 0.3734, 0.6194], ["Al", 0.0106, 0.1761, 0.6337], ["N", 0.3226, 0.644, 0.8038], ["Ga", 0.6219, 0.4592, 0.8884], ["O", 0.8127, 0.8821, 0.862], ["O", 0.7424, 0.145, 0.8626], ["Ga", 0.5145, 0.354, 0.9427], ["Al", 0.3292, 0.143, 0.8893], ["Al", 0.3209, 0.4841, 0.6305], ["O", 0.5385, 0.1742, 0.7146], ["N", 0.2349, 0.5056, 0.9135], ["Al", 0.1642, 0.6364, 0.6369], ["Al", 0.8475, 0.2074, 0.6838], ["Al", 0.8276, 0.6645, 0.7923], ["Ga", 0.1152, 0.8083, 0.7294], ["O", 0.7996, 0.6541, 0.6181], ["N", 0.3091, 0.6337, 0.62], ["O", 0.6436, 0.5941, 0.8638], ["O", 0.4486, 0.3039, 0.9055], ["O", 0.8566, 0.3636, 0.8206], ["O", 0.0013, 0.2836, 0.8712], ["Al", 0.3477, 0.4911, 0.7408], ["O", 0.9462, 0.3589, 0.7115], ["O", 0.2201, 0.7225, 0.8877], ["Ga", 0.9031, 0.2322, 0.8361], ["O", 0.4931, 0.8732, 0.7067], ["N", 0.9077, 0.6155, 0.6668], ["Al", 0.8916, 0.7591, 0.8551], ["Ga", 0.0818, 0.9312, 0.7979], ["N", 0.6899, 0.5142, 0.9239], ["N", 0.1702, 0.131, 0.8016], ["O", 0.1855, 0.8681, 0.6909], ["N", 0.4737, 0.4935, 0.9588], ["O", 0.7772, 0.7431, 0.7661], ["Al", 0.8422, 0.5269, 0.6335], ["Ga", 0.5109, 0.3446, 0.6311], ["O", 0.3281, 0.4404, 0.666], ["O", 0.7786, 0.109, 0.7155], ["Ga", 0.8983, 0.9206, 0.7471], ["Ga", 0.8955, 0.4187, 0.7832], ["Al", 0.7933, 0.4659, 0.8386], ["O", 0.6559, 0.3094, 0.9607], ["Ga", 0.669, 0.6516, 0.9477], ["Ga", 0.3048, 0.0143, 0.7676], ["O", 0.6435, 0.6447, 0.6668], ["Ga", 0.22, 0.2297, 0.8355], ["N", 0.9894, 0.9773, 0.9574], ["Ga", 0.6926, 0.8919, 0.8891], ["Al", 0.328, 0.0063, 0.9474], ["Al", 0.8079, 0.6898, 0.6854], ["Al", 0.6809, 0.9899, 0.6335], ["N", 0.3133, 0.9062, 0.7389], ["Al", 0.8467, 0.0025, 0.9457], ["O", 0.9445, 0.37, 0.9165], ["O", 0.7484, 0.605, 0.7167], ["N", 0.4929, 0.4995, 0.619], ["O", 0.4504, 0.0672, 0.6686], ["Al", 0.8509, 0.2093, 0.8948], ["O", 0.4842, 0.5324, 0.7157], ["O", 0.1468, 0.3698, 0.9632], ["N", 0.1845, 0.8309, 0.6302], ["O", 0.8382, 0.139, 0.6194], ["Ga", 0.3637, 0.295, 0.7877], ["O", 0.0119, 0.2379, 0.668], ["N", 0.6734, 0.8326, 0.9563], ["Ga", 0.0004, 0.0333, 0.884], ["O", 0.2605, 0.3473, 0.7649], ["O", 0.4318, 0.1005, 0.8693], ["O", 0.9133, 0.6151, 0.8557], ["N", 0.4916, 0.9936, 0.9559], ["O", 0.7229, 0.0109, 0.6686], ["O", 0.94, 0.1131, 0.7568], ["O", 0.5058, 0.5937, 0.7635], ["Al", 0.5878, 0.2368, 0.6807], ["O", 0.0196, 0.3807, 0.7633], ["Al", 0.3445, 0.6567, 0.8867], ["O", 0.0292, 0.8763, 0.8791], ["O", 0.9389, 0.8594, 0.6769], ["O", 0.354, 0.6732, 0.961], ["Al", 0.5686, 0.5512, 0.8305], ["O", 0.9543, 0.4764, 0.9636], ["O", 0.5308, 0.3556, 0.6699], ["O", 0.7006, 0.5212, 0.8141], ["N", 0.3897, 0.4034, 0.8206], ["O", 0.3834, 0.1641, 0.6192], ["O", 0.6122, 0.7259, 0.8165], ["N", 0.0697, 0.9198, 0.7542], ["Al", 0.6542, 0.6698, 0.6306], ["Ga", 0.0837, 0.2257, 0.7821], ["Al", 0.31, 0.5034, 0.9475], ["N", 0.8392, 0.6708, 0.9648], ["O", 0.6763, 0.3565, 0.8651], ["Al", 0.4951, 0.4915, 0.6818], ["N", 0.0177, 0.6853, 0.9232], ["O", 0.9313, 0.5938, 0.7831], ["O", 0.1787, 0.8728, 0.9649], ["O", 0.7323, 0.841, 0.7226], ["Ga", 0.5075, 0.8315, 0.9417], ["N", 0.5143, 0.7931, 0.9024], ["O", 0.7565, 0.2878, 0.6709], ["Ga", 0.4122, 0.8089, 0.7424], ["Al", 0.0599, 0.817, 0.6633], ["O", 0.9935, 0.5388, 0.6176], ["O", 0.8588, 0.0767, 0.8152], ["N", 0.3, 0.5236, 0.8604], ["Ga", 0.0993, 0.5705, 0.9138], ["Ga", 0.5864, 0.2311, 0.7497], ["Ga", 0.3676, 0.9938, 0.6351], ["N", 0.4431, 0.2016, 0.7715], ["Al", 0.856, 0.5456, 0.9419], ["Al", 0.1838, 0.3773, 0.882], ["Al", 0.1112, 0.4971, 0.7332], ["Al", 0.6746, 0.9388, 0.7029], ["Ga", 0.7908, 0.8941, 0.8217], ["O", 0.7596, 0.2721, 0.7601], ["O", 0.0185, 0.0344, 0.6208], ["Ga", 0.9796, 0.5274, 0.6891], ["O", 0.6665, 0.8298, 0.619], ["O", 0.3683, 0.1744, 0.9602], ["N", 0.9117, 0.8174, 0.8173], ["Ga", 0.2639, 0.7641, 0.8035], ["N", 0.859, 0.0416, 0.9067], ["O", 0.1031, 0.326, 0.818], ["O", 0.5296, 0.9953, 0.6195], ["Al", 0.8803, 0.2294, 0.7415], ["Al", 0.9762, 0.3359, 0.9511], ["Al", 0.6611, 0.1592, 0.9462], ["O", 0.538, 0.8628, 0.7701], ["Al", 0.4988, 0.7112, 0.788], ["Al", 0.1623, 0.4046, 0.6813], ["N", 0.1868, 0.1884, 0.8751]]}, "structure_after_r2scan": {"lattice_angstrom": [[9.567, 5.524, 0.0], [-9.567, 5.524, 0.0], [0.0, 0.0, 48.265]], "sites_fractional": [["Ga", 0.0029, 0.5057, 0.5804], ["Ga", 0.1646, 0.8303, 0.5874], ["Ga", 0.0029, 0.0032, 0.584], ["Ga", 0.1677, 0.3329, 0.5798], ["Ga", 0.3321, 0.666, 0.5826], ["Ga", 0.3361, 0.1643, 0.581], ["Ga", 0.4974, 0.4997, 0.5793], ["Ga", 0.6674, 0.8348, 0.5793], ["Ga", 0.5043, 0.9986, 0.5809], ["Ga", 0.6719, 0.3382, 0.5807], ["Ga", 0.832, 0.6687, 0.58], ["Ga", 0.8353, 0.1661, 0.581], ["N", 0.168, 0.6727, 0.5683], ["N", 0.3326, 0.9945, 0.5699], ["N", 0.1708, 0.1664, 0.5681], ["N", 0.3318, 0.4991, 0.5667], ["N", 0.5003, 0.8324, 0.5675], ["N", 0.5022, 0.3327, 0.5678], ["N", 0.6657, 0.6678, 0.567], ["N", 0.8361, 0.0004, 0.5676], ["N", 0.6695, 0.1693, 0.5686], ["N", 0.8348, 0.5032, 0.5671], ["N", 0.0035, 0.836, 0.5704], ["N", 0.9997, 0.335, 0.5685], ["Ga", 0.1675, 0.6689, 0.5282], ["Ga", 0.332, 0.9977, 0.5286], ["Ga", 0.1671, 0.1663, 0.5278], ["Ga", 0.3329, 0.5004, 0.5271], ["Ga", 0.4993, 0.8325, 0.5274], ["Ga", 0.5, 0.333, 0.5274], ["Ga", 0.6666, 0.6669, 0.5269], ["Ga", 0.8344, 1.0, 0.5275], ["Ga", 0.6671, 0.167, 0.5277], ["Ga", 0.8336, 0.5005, 0.5271], ["Ga", 0.0022, 0.8346, 0.5289], ["Ga", 1.0, 0.3339, 0.5276], ["N", 0.0, 0.5, 0.5143], ["N", 0.1667, 0.8333, 0.5143], ["N", 0.0, 0.0, 0.5143], ["N", 0.1667, 0.3333, 0.5143], ["N", 0.3333, 0.6667, 0.5143], ["N", 0.3333, 0.1667, 0.5143], ["N", 0.5, 0.5, 0.5143], ["N", 0.6667, 0.8333, 0.5143], ["N", 0.5, 0.0, 0.5143], ["N", 0.6667, 0.3333, 0.5143], ["N", 0.8333, 0.6667, 0.5143], ["N", 0.8333, 0.1667, 0.5143], ["Ga", 0.0, 0.5, 0.4737], ["Ga", 0.1667, 0.8333, 0.4737], ["Ga", 0.0, 0.0, 0.4737], ["Ga", 0.1667, 0.3333, 0.4737], ["Ga", 0.3333, 0.6667, 0.4737], ["Ga", 0.3333, 0.1667, 0.4737], ["Ga", 0.5, 0.5, 0.4737], ["Ga", 0.6667, 0.8333, 0.4737], ["Ga", 0.5, 0.0, 0.4737], ["Ga", 0.6667, 0.3333, 0.4737], ["Ga", 0.8333, 0.6667, 0.4737], ["Ga", 0.8333, 0.1667, 0.4737], ["N", 0.1667, 0.6667, 0.4604], ["N", 0.3333, 1.0, 0.4604], ["N", 0.1667, 0.1667, 0.4604], ["N", 0.3333, 0.5, 0.4604], ["N", 0.5, 0.8333, 0.4604], ["N", 0.5, 0.3333, 0.4604], ["N", 0.6667, 0.6667, 0.4604], ["N", 0.8333, 1.0, 0.4604], ["N", 0.6667, 0.1667, 0.4604], ["N", 0.8333, 0.5, 0.4604], ["N", 0.0, 0.8333, 0.4604], ["N", 1.0, 0.3333, 0.4604], ["Ga", 0.1667, 0.6667, 0.4199], ["Ga", 0.3333, 1.0, 0.4199], ["Ga", 0.1667, 0.1667, 0.4199], ["Ga", 0.3333, 0.5, 0.4199], ["Ga", 0.5, 0.8333, 0.4199], ["Ga", 0.5, 0.3333, 0.4199], ["Ga", 0.6667, 0.6667, 0.4199], ["Ga", 0.8333, 1.0, 0.4199], ["Ga", 0.6667, 0.1667, 0.4199], ["Ga", 0.8333, 0.5, 0.4199], ["Ga", 0.0, 0.8333, 0.4199], ["Ga", 1.0, 0.3333, 0.4199], ["N", 0.0, 0.5, 0.4066], ["N", 0.1667, 0.8333, 0.4066], ["N", 0.0, 0.0, 0.4066], ["N", 0.1667, 0.3333, 0.4066], ["N", 0.3333, 0.6667, 0.4066], ["N", 0.3333, 0.1667, 0.4066], ["N", 0.5, 0.5, 0.4066], ["N", 0.6667, 0.8333, 0.4066], ["N", 0.5, 0.0, 0.4066], ["N", 0.6667, 0.3333, 0.4066], ["N", 0.8333, 0.6667, 0.4066], ["N", 0.8333, 0.1667, 0.4066], ["Ga", 0.0, 0.5, 0.3661], ["Ga", 0.1667, 0.8333, 0.3661], ["Ga", 0.0, 0.0, 0.3661], ["Ga", 0.1667, 0.3333, 0.3661], ["Ga", 0.3333, 0.6667, 0.3661], ["Ga", 0.3333, 0.1667, 0.3661], ["Ga", 0.5, 0.5, 0.3661], ["Ga", 0.6667, 0.8333, 0.3661], ["Ga", 0.5, 0.0, 0.3661], ["Ga", 0.6667, 0.3333, 0.3661], ["Ga", 0.8333, 0.6667, 0.3661], ["Ga", 0.8333, 0.1667, 0.3661], ["N", 0.1667, 0.6667, 0.3528], ["N", 0.3333, 1.0, 0.3528], ["N", 0.1667, 0.1667, 0.3528], ["N", 0.3333, 0.5, 0.3528], ["N", 0.5, 0.8333, 0.3528], ["N", 0.5, 0.3333, 0.3528], ["N", 0.6667, 0.6667, 0.3528], ["N", 0.8333, 1.0, 0.3528], ["N", 0.6667, 0.1667, 0.3528], ["N", 0.8333, 0.5, 0.3528], ["N", 0.0, 0.8333, 0.3528], ["N", 1.0, 0.3333, 0.3528], ["H", 0.3333, 1.0, 0.3317], ["H", 0.1667, 0.1667, 0.3317], ["H", 0.3333, 0.5, 0.3317], ["H", 0.5, 0.8333, 0.3317], ["H", 0.6667, 0.6667, 0.3317], ["H", 0.6667, 0.1667, 0.3317], ["H", 0.8333, 0.5, 0.3317], ["H", 0.0, 0.8333, 0.3317], ["H", 1.0, 0.3333, 0.3317], ["Ga", 0.9927, 0.5, 0.0014], ["Ga", 0.1688, 0.8372, 0.0031], ["Ga", 0.0008, 0.9968, 0.9964], ["Ga", 0.1608, 0.3331, 0.0013], ["Ga", 0.3347, 0.6688, 0.9999], ["Ga", 0.3357, 0.1691, 0.9993], ["Ga", 0.4933, 0.4983, 0.9991], ["Ga", 0.6684, 0.8318, 0.9975], ["Ga", 0.4982, 0.9966, 0.9979], ["Ga", 0.6647, 0.3299, 0.0004], ["Ga", 0.8319, 0.6669, 0.0028], ["Ga", 0.8289, 0.1604, 0.9998], ["N", 0.1656, 0.6656, 0.0126], ["N", 0.3382, 0.0039, 0.0136], ["N", 0.1667, 0.167, 0.0117], ["N", 0.3289, 0.4998, 0.0135], ["N", 0.5019, 0.8341, 0.0124], ["N", 0.5, 0.3351, 0.0129], ["N", 0.6606, 0.6648, 0.0133], ["N", 0.8341, 0.9971, 0.0126], ["N", 0.6632, 0.1623, 0.0129], ["N", 0.8273, 0.4962, 0.0147], ["N", 0.0016, 0.8355, 0.0147], ["N", 0.9936, 0.3315, 0.0136], ["Ga", 0.1668, 0.6663, 0.0538], ["Ga", 0.3355, 0.0016, 0.0539], ["Ga", 0.1661, 0.1657, 0.0529], ["Ga", 0.3332, 0.5002, 0.0538], ["Ga", 0.5014, 0.8343, 0.0531], ["Ga", 0.5002, 0.334, 0.0535], ["Ga", 0.6651, 0.6669, 0.0535], ["Ga", 0.8336, 0.999, 0.053], ["Ga", 0.6661, 0.1656, 0.0534], ["Ga", 0.8321, 0.4992, 0.0545], ["Ga", 0.0001, 0.8347, 0.0543], ["Ga", 0.9986, 0.3325, 0.0539], ["N", 0.0, 0.5, 0.0671], ["N", 0.1667, 0.8333, 0.0671], ["N", 0.0, 0.0, 0.0671], ["N", 0.1667, 0.3333, 0.0671], ["N", 0.3333, 0.6667, 0.0671], ["N", 0.3333, 0.1667, 0.0671], ["N", 0.5, 0.5, 0.0671], ["N", 0.6667, 0.8333, 0.0671], ["N", 0.5, 0.0, 0.0671], ["N", 0.6667, 0.3333, 0.0671], ["N", 0.8333, 0.6667, 0.0671], ["N", 0.8333, 0.1667, 0.0671], ["Ga", 0.0, 0.5, 0.1076], ["Ga", 0.1667, 0.8333, 0.1076], ["Ga", 0.0, 0.0, 0.1076], ["Ga", 0.1667, 0.3333, 0.1076], ["Ga", 0.3333, 0.6667, 0.1076], ["Ga", 0.3333, 0.1667, 0.1076], ["Ga", 0.5, 0.5, 0.1076], ["Ga", 0.6667, 0.8333, 0.1076], ["Ga", 0.5, 0.0, 0.1076], ["Ga", 0.6667, 0.3333, 0.1076], ["Ga", 0.8333, 0.6667, 0.1076], ["Ga", 0.8333, 0.1667, 0.1076], ["N", 0.1667, 0.6667, 0.1209], ["N", 0.3333, 1.0, 0.1209], ["N", 0.1667, 0.1667, 0.1209], ["N", 0.3333, 0.5, 0.1209], ["N", 0.5, 0.8333, 0.1209], ["N", 0.5, 0.3333, 0.1209], ["N", 0.6667, 0.6667, 0.1209], ["N", 0.8333, 1.0, 0.1209], ["N", 0.6667, 0.1667, 0.1209], ["N", 0.8333, 0.5, 0.1209], ["N", 0.0, 0.8333, 0.1209], ["N", 1.0, 0.3333, 0.1209], ["Ga", 0.1667, 0.6667, 0.1614], ["Ga", 0.3333, 1.0, 0.1614], ["Ga", 0.1667, 0.1667, 0.1614], ["Ga", 0.3333, 0.5, 0.1614], ["Ga", 0.5, 0.8333, 0.1614], ["Ga", 0.5, 0.3333, 0.1614], ["Ga", 0.6667, 0.6667, 0.1614], ["Ga", 0.8333, 1.0, 0.1614], ["Ga", 0.6667, 0.1667, 0.1614], ["Ga", 0.8333, 0.5, 0.1614], ["Ga", 0.0, 0.8333, 0.1614], ["Ga", 1.0, 0.3333, 0.1614], ["N", 0.0, 0.5, 0.1747], ["N", 0.1667, 0.8333, 0.1747], ["N", 0.0, 0.0, 0.1747], ["N", 0.1667, 0.3333, 0.1747], ["N", 0.3333, 0.6667, 0.1747], ["N", 0.3333, 0.1667, 0.1747], ["N", 0.5, 0.5, 0.1747], ["N", 0.6667, 0.8333, 0.1747], ["N", 0.5, 0.0, 0.1747], ["N", 0.6667, 0.3333, 0.1747], ["N", 0.8333, 0.6667, 0.1747], ["N", 0.8333, 0.1667, 0.1747], ["Ga", 0.0, 0.5, 0.2152], ["Ga", 0.1667, 0.8333, 0.2152], ["Ga", 0.0, 0.0, 0.2152], ["Ga", 0.1667, 0.3333, 0.2152], ["Ga", 0.3333, 0.6667, 0.2152], ["Ga", 0.3333, 0.1667, 0.2152], ["Ga", 0.5, 0.5, 0.2152], ["Ga", 0.6667, 0.8333, 0.2152], ["Ga", 0.5, 0.0, 0.2152], ["Ga", 0.6667, 0.3333, 0.2152], ["Ga", 0.8333, 0.6667, 0.2152], ["Ga", 0.8333, 0.1667, 0.2152], ["N", 0.1667, 0.6667, 0.2285], ["N", 0.3333, 1.0, 0.2285], ["N", 0.1667, 0.1667, 0.2285], ["N", 0.3333, 0.5, 0.2285], ["N", 0.5, 0.8333, 0.2285], ["N", 0.5, 0.3333, 0.2285], ["N", 0.6667, 0.6667, 0.2285], ["N", 0.8333, 1.0, 0.2285], ["N", 0.6667, 0.1667, 0.2285], ["N", 0.8333, 0.5, 0.2285], ["N", 0.0, 0.8333, 0.2285], ["N", 1.0, 0.3333, 0.2285], ["H", 0.3333, 1.0, 0.2496], ["H", 0.1667, 0.1667, 0.2496], ["H", 0.3333, 0.5, 0.2496], ["H", 0.5, 0.8333, 0.2496], ["H", 0.6667, 0.6667, 0.2496], ["H", 0.6667, 0.1667, 0.2496], ["H", 0.8333, 0.5, 0.2496], ["H", 0.0, 0.8333, 0.2496], ["H", 1.0, 0.3333, 0.2496], ["O", 0.1907, 0.4064, 0.7168], ["Al", 0.1396, 0.8185, 0.8971], ["Al", 0.6073, 0.1763, 0.8745], ["O", 0.2579, 0.9886, 0.9135], ["Al", 0.0084, 0.8199, 0.9511], ["Al", 0.2645, 0.4835, 0.8241], ["Al", 0.6436, 0.6542, 0.7376], ["N", 0.1326, 0.5467, 0.6696], ["N", 0.2361, 0.9027, 0.8019], ["O", 0.1623, 0.3273, 0.6187], ["N", 0.8266, 0.1571, 0.9593], ["O", 0.674, 0.1717, 0.9096], ["Ga", 0.3788, 0.9718, 0.7028], ["O", 0.0521, 0.6233, 0.7251], ["O", 0.2875, 0.6191, 0.7434], ["O", 0.6861, 0.376, 0.6195], ["Al", 0.0086, 0.1767, 0.634], ["N", 0.316, 0.637, 0.8036], ["Ga", 0.6165, 0.4547, 0.8887], ["O", 0.8171, 0.8737, 0.8621], ["O", 0.7405, 0.1434, 0.8623], ["Ga", 0.5148, 0.3516, 0.943], ["Al", 0.3275, 0.1407, 0.8893], ["Al", 0.3186, 0.4853, 0.6309], ["O", 0.5351, 0.1811, 0.715], ["N", 0.2335, 0.5017, 0.9134], ["Al", 0.1644, 0.6398, 0.6372], ["Al", 0.8459, 0.212, 0.6842], ["Al", 0.8256, 0.6644, 0.7922], ["Ga", 0.1148, 0.8159, 0.7309], ["O", 0.797, 0.6541, 0.6183], ["N", 0.3075, 0.6347, 0.6199], ["O", 0.6119, 0.578, 0.8654], ["O", 0.4472, 0.2977, 0.9064], ["O", 0.8572, 0.365, 0.821], ["O", 0.9984, 0.2737, 0.8712], ["Al", 0.3436, 0.4885, 0.7407], ["O", 0.9437, 0.3627, 0.7112], ["O", 0.2232, 0.722, 0.8882], ["Ga", 0.9012, 0.2289, 0.8356], ["O", 0.4899, 0.8769, 0.7067], ["N", 0.9064, 0.6184, 0.6671], ["Al", 0.9151, 0.7733, 0.8529], ["Ga", 0.0826, 0.9324, 0.7938], ["N", 0.6896, 0.5112, 0.924], ["N", 0.1708, 0.1296, 0.8013], ["O", 0.1825, 0.8712, 0.6917], ["N", 0.4733, 0.4911, 0.959], ["O", 0.7666, 0.739, 0.7668], ["Al", 0.8415, 0.5284, 0.634], ["Ga", 0.5098, 0.3459, 0.6313], ["O", 0.3256, 0.4409, 0.6661], ["O", 0.7768, 0.1117, 0.7156], ["Ga", 0.8869, 0.9171, 0.7471], ["Ga", 0.8973, 0.4195, 0.7835], ["Al", 0.791, 0.4656, 0.8387], ["O", 0.6528, 0.3039, 0.9612], ["Ga", 0.6688, 0.6486, 0.9475], ["Ga", 0.3389, 0.0165, 0.7721], ["O", 0.6399, 0.6441, 0.667], ["Ga", 0.2196, 0.2264, 0.8352], ["N", 0.9898, 0.9757, 0.9573], ["Ga", 0.6931, 0.8798, 0.889], ["Al", 0.3291, 0.0051, 0.9476], ["Al", 0.8055, 0.6927, 0.6856], ["Al", 0.679, 0.9904, 0.6339], ["N", 0.314, 0.9112, 0.7401], ["Al", 0.8466, 0.0, 0.9455], ["O", 0.9435, 0.3666, 0.9159], ["O", 0.7466, 0.6082, 0.7169], ["N", 0.4908, 0.5002, 0.619], ["O", 0.4461, 0.0688, 0.6691], ["Al", 0.8474, 0.2033, 0.8943], ["O", 0.4807, 0.5285, 0.716], ["O", 0.146, 0.3684, 0.9632], ["N", 0.1835, 0.8327, 0.6303], ["O", 0.8363, 0.1385, 0.6194], ["Ga", 0.3606, 0.2901, 0.7875], ["O", 0.0092, 0.2401, 0.6681], ["N", 0.6738, 0.8302, 0.9564], ["Ga", 0.0008, 0.034, 0.8833], ["O", 0.26, 0.3403, 0.7635], ["O", 0.4309, 0.1002, 0.8691], ["O", 0.9091, 0.6162, 0.8559], ["N", 0.4919, 0.9907, 0.9561], ["O", 0.72, 0.0108, 0.6687], ["O", 0.9364, 0.1131, 0.7568], ["O", 0.4996, 0.5929, 0.7635], ["Al", 0.5841, 0.2374, 0.6809], ["O", 0.0209, 0.3832, 0.7631], ["Al", 0.3442, 0.6519, 0.8863], ["O", 0.0451, 0.8842, 0.8777], ["O", 0.9342, 0.8616, 0.6762], ["O", 0.3547, 0.6708, 0.961], ["Al", 0.5616, 0.547, 0.8309], ["O", 0.9526, 0.474, 0.9632], ["O", 0.5274, 0.3562, 0.6699], ["O", 0.6995, 0.524, 0.815], ["N", 0.3845, 0.4, 0.8202], ["O", 0.3837, 0.1653, 0.619], ["O", 0.6075, 0.7235, 0.8169], ["N", 0.0529, 0.9146, 0.7532], ["Al", 0.6526, 0.6707, 0.631], ["Ga", 0.0841, 0.2227, 0.7815], ["Al", 0.3098, 0.5014, 0.9472], ["N", 0.8411, 0.6709, 0.9646], ["O", 0.6768, 0.3563, 0.8655], ["Al", 0.4917, 0.4911, 0.6819], ["N", 0.0203, 0.6868, 0.9231], ["O", 0.931, 0.5941, 0.7838], ["O", 0.1795, 0.8717, 0.9651], ["O", 0.7233, 0.8403, 0.7229], ["Ga", 0.5079, 0.8286, 0.9413], ["N", 0.5147, 0.7861, 0.9025], ["O", 0.7506, 0.2857, 0.6705], ["Ga", 0.4095, 0.8078, 0.7421], ["Al", 0.058, 0.8203, 0.6638], ["O", 0.9927, 0.5421, 0.6177], ["O", 0.8527, 0.0701, 0.8156], ["N", 0.2892, 0.5184, 0.8602], ["Ga", 0.0993, 0.5687, 0.9132], ["Ga", 0.5922, 0.2422, 0.7495], ["Ga", 0.3658, 0.9948, 0.6356], ["N", 0.4604, 0.2068, 0.7751], ["Al", 0.858, 0.5471, 0.9412], ["Al", 0.181, 0.3715, 0.8819], ["Al", 0.11, 0.4997, 0.7333], ["Al", 0.6709, 0.9415, 0.703], ["Ga", 0.7879, 0.8878, 0.8212], ["O", 0.7621, 0.2754, 0.7602], ["O", 0.0183, 0.0363, 0.6207], ["Ga", 0.984, 0.5367, 0.6896], ["O", 0.6654, 0.8305, 0.6191], ["O", 0.3675, 0.1715, 0.9608], ["N", 0.9171, 0.8214, 0.8158], ["Ga", 0.2541, 0.7538, 0.8031], ["N", 0.8564, 0.0352, 0.9064], ["O", 0.0974, 0.3205, 0.8176], ["O", 0.5278, 0.9953, 0.6197], ["Al", 0.881, 0.2316, 0.7416], ["Al", 0.9761, 0.3348, 0.9504], ["Al", 0.6606, 0.157, 0.946], ["O", 0.5288, 0.8623, 0.7711], ["Al", 0.4938, 0.7096, 0.7883], ["Al", 0.16, 0.4069, 0.6815], ["N", 0.1883, 0.1881, 0.8751]]}, "definitions": "The barrier for holes is the channel's valence edge less the insulator's, and that for electrons is the insulator's conduction edge less the channel's. By our own rule, the glass's valence edge passes over one filled level for every 20 anions, which in oxides usually puts it 0.2 to 0.7 eV under the highest, and with nitrogen can put it further. Its conduction edge passes over up to as many empty levels that are spread over fewer than ten atoms.", "run_times": ["r²SCAN and HSE06 on the channel's crystal (4 atoms): 11 s on 16 vCPUs (Intel Xeon).", "melt, quench and vibrations of the glass with PET-MAD, 6 runs (127 atoms): 2,342 to 5,694 s each on 4 vCPUs (AMD EPYC).", "r²SCAN relaxation of the glass in the DFT code, 6 runs (127 atoms): 128 to 380 s each on 16 vCPUs (AMD EPYC, Intel Xeon).", "levels of the glass in the DFT code, once with HSE06 and twice with dielectric-dependent PBE0, 6 runs (127 atoms): 164 to 456 s each on 16 vCPUs (AMD EPYC, Intel Xeon).", "melt and quench of the insulator on the channel with PET-MAD, 10 runs (314 atoms): 1,234 to 1,702 s each on 16 vCPUs (AMD EPYC).", "r²SCAN relaxation of the stack in the DFT code, 10 runs (404 atoms): 405 to 1,304 s each on 16 vCPUs (Intel Xeon)."]}